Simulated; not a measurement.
{"formula": "Ba2(NO3)(OH)3", "space_group": "P-62m", "property": "second-order optical susceptibility", "method": {"name": "r²SCAN perturbation theory to third order, for the electrons at low frequency with the ions held", "program": "The DFT code, with our own scripts for the figures over directions", "known_error": "In our tests on 17 crystals with gaps over 1.5 eV in r²SCAN, a main entry was typically 15% from the one measured with infrared light and at worst 3 times it, in NaNO₂, and small entries were far rougher."}, "notes": ["The response has local fields but no excitons, and keeps r²SCAN's own gap, which is about 3.2 eV on its k-mesh, though a mesh can miss the band edges.", "d is half of χ⁽²⁾, in Voigt's notation with x along a and z along c. Symmetry, and Kleinman's at low frequency, gives the entries that aren't listed, and all change sign in the inverted crystal.", "A powder's d is Kurtz and Perry's root mean square over orientations, which ignores phase matching. The largest d is a size, without its sign.", "Miller's ratio is the powder's d over the cube of the mean linear susceptibility.", "The groups that contain hydrogen are held in one orientation here. In a real crystal such groups often turn or are disordered, which can average their share of the effect away.", "The remaining notes are on the crystal's structure and ground state.", "The gap in r²SCAN is typically 20 to 30% too narrow, by our tests."], "structure": {"cell": {"a": 6.94, "c": 3.809}, "sites": [["Ba", "2c", "1/3", "2/3", 0], ["N", "1a", 0, 0, 0], ["H", "3g", 0.3092, 0, 0.5], ["O", "3f", 0.8194, 0, 0], ["O", "3g", 0.4484, 0, 0.5]], "relaxed_in": "r²SCAN", "starting_structure": "a measured one from the Crystallography Open Database"}, "values": {"powder_d_pm_per_V": 0.11, "largest_d_with_pump_and_harmonic_polarised_alike_pm_per_V": 0.16, "light_polarised_for_that_d": "along a", "d_pm_per_V": {"d11": 0.16}, "refractive_indices_for_light_polarised": {"across c": 1.673, "along c": 1.626}, "miller_ratio_pm_per_V": 0.02}, "ground_state": {"method": "r²SCAN", "program": "dft", "energy_above_hull_meV_per_atom": 0, "magnetic_order": "none"}, "run_times": {"this_property": ["r²SCAN DFPT Raman tensors and χ⁽²⁾ with their ground state (12 atoms, 36 k-points, 54-point k-mesh for the density and further k-points of its own for the field's response): 29 s on 16 vCPUs (Intel Xeon)."]}}